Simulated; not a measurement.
{"formula": "Ga3AsTe3", "space_group": "Pmn2_1", "property": "band gap under pressure", "method": {"name": "r²SCAN+rVV10, from cells of slightly less and more volume with the shape and atoms relaxed, at 0 K", "program": "dft", "known_error": "In our tests of r²SCAN on nine mostly stiff crystals without moments, the gap's dE/d ln V was on average 1.0 eV from the measured one and its dE/dP 7 meV per GPa, though a soft crystal's error per GPa can be many times that."}, "notes": ["The slopes leave out spin–orbit coupling, which can change them."], "caution": "The crystal's structure or ground state is in some doubt; see the notes after the results.", "values": {"gap_slope_with_pressure_meV_per_GPa": null, "gap_slope_with_log_volume_eV": null, "least_direct_gap_slope_with_log_volume_eV": -3.54, "hydrostatic_bulk_modulus_GPa": 40.4}, "structure": {"cell": {"a": 4.104, "b": 16.534, "c": 5.875}, "sites": [["Ga", "2a", 0, 0.0555, 0], ["Ga", "2a", 0, 0.5689, 0.0201], ["Ga", "2a", 0, 0.8165, 0.0262], ["As", "2a", 0, 0.9399, 0.2608], ["Te", "2a", 0, 0.1911, 0.2392], ["Te", "2a", 0, 0.4283, 0.2334], ["Te", "2a", 0, 0.6917, 0.2842]], "relaxed_in": "r²SCAN+rVV10", "starting_structure": "a calculated one from the Alexandria database"}, "ground_state": {"method": "r²SCAN+rVV10", "program": "dft", "energy_above_hull_meV_per_atom": 17, "band_gap_eV": 0.34, "band_gap_with_spin_orbit_eV": 0.34, "magnetic_order": "none"}, "notes_on_the_results": {"notes": ["With 1% less and more volume (steps of 0.01 in ln V), and the shape and atoms relaxed, the pressure changes by +0.42 and −0.39 GPa, which is a bulk modulus of 40.4 GPa. Each 1% of volume changes a by 0.29%, b by 0.36% and c by 0.36%.", "The r²SCAN+rVV10 gap changes by +26 meV when squeezed and by −35 meV when stretched. Those make no single slope, as the bottom of the conduction bands moves to another k-point when squeezed. The squeezed side alone gives a dE/d ln V of −2.59 eV and the stretched side −3.47, and neither counts as a result.", "The least direct gap changes by +36 meV when squeezed and by −35 meV when stretched, so its dE/d ln V is −3.54 eV and its dE/dP is 87.7 meV per GPa.", "The remaining notes are on the crystal's structure and ground state.", "Learned potentials relaxed some other structures of this formula and put them higher, and DFT didn't calculate them, so one may still be lower.", "In r²SCAN+rVV10, a gap as narrow as this crystal's is often half the real one, or less."]}, "run_times": {"this_property": ["r²SCAN+rVV10 relaxation in a fixed cell, 8 runs (14 atoms, 112 k-points): from 12 s (1 step) to 38 s (4 steps) on 16 vCPUs (AMD EPYC), summing to 3.4 min.", "r²SCAN+rVV10 single point with band energies, 3 runs (14 atoms, 72 k-points): from 10 s (bands at 35 k-points) to 14 s (bands at 34 k-points) on 16 vCPUs (AMD EPYC), summing to 38 s.", "Together these used 64 vCPU-minutes."]}}